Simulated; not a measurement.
{"property": "migration barrier of a dopant or an impurity", "host": "ZrO2", "host_structure": "monoclinic", "guest": "Be", "defect": "interstitial Be", "charge": 2, "unpaired_electrons": 0, "choice_of_charge": "Only this charge was tried. It needn't be the stable one at a given Fermi level.", "definition": "The highest point of the lowest path that was found on which the guest can travel without end in at least one direction, counted from the defect's lowest form (a form is a relaxed local minimum), at a fixed charge and spin. As for diffusion in equilibrium, the path needn't pass through that form, though a guest that starts there has to get out of it first. The guest may take a host atom's site while that atom stays beside it (within 3.3 Å for the lowest form, unless the path has a lower one, and about 4.7 Å on the way, or 0.3 Å more in the larger cell). It leaves out the energy to form the defect, and any trapping at others.", "method": "Plane-wave PAW DFT in our DFT code, on the host's r²SCAN lattice, with the supercell fixed and all atoms free. Forms were relaxed from many starts and joined by climbing-image elastic bands, in r²SCAN at 420 eV, in 96 sites with one mean-value k-point. The search then went on from its low forms and hops in 240 sites with the Γ point. In all it took 103 relaxations and 71 bands in r²SCAN. r²SCAN's barrier is from single points on the deciding structures, at 520 eV with one mean-value k-point. HSE06's adds to each of those the change from r²SCAN to HSE06 in the 96-site cell, where both relaxed the forms and the bands. HSE06 had no search of its own. The barrier has no spin polarisation. Single points at 420 eV, with the searches' k-points, then tested the lowest form and the highest saddle against r²SCAN's triplet and, if that lay under 2.5 eV above, against a start with opposite spins. Warnings about magnetism can come from those. A charged cell has a uniform background, and no correction, which would nearly cancel in a barrier. There is no zero-point, thermal, spin–orbit or added dispersion term.", "known_errors": "Against measured barriers of interstitials, r²SCAN missed 13 in covalent semiconductors, mostly silicon, by 0.11 eV on average (at worst 0.75 too low); 5 of H, Li and He in TiO₂, SnO₂ and In₂O₃ by 0.42 eV on average (at worst 1.15 too low); and 10 loosely measured ones, most in nitrides, by 0.43 eV on average (at worst 1.15 too low). HSE06 did about as well. None was of a halogen or in HfO₂, ZrO₂ or Al₂O₃, and a measured barrier can include trapping or be along a harder direction. The search can miss a lower form or path. A second one, with other random starts and twice the effort, moved 3 of 97 barriers by over 0.1 eV. VASP, on the same structures, came within 0.02 eV of 18 r²SCAN barriers of closed-shell defects in hosts with a gap, on average, and 0.11 at worst.", "migration_barrier_eV": {"r2SCAN": 0.57, "HSE06": 0.57}, "r2SCAN_barrier_is_for_travel": "along [0 0 1]", "directions": {"about": "These are r²SCAN's as relaxed, and those by extent count from form A. Directions and planes are in the conventional cell, and stand for their equivalents, which together may span more dimensions than one path does. All but the lowest had a lighter search, and so are upper bounds.", "r2SCAN_barriers_by_extent_of_travel_eV": {"along [0 0 1]": 0.57, "within the (1 0 0) plane": 0.75, "in all three dimensions": 2.86}}, "path": {"about": "Structures and energies here are r²SCAN's as relaxed, before the final single points, and energies count from form A. A letter stands for all of a form's copies by symmetry, and a hop may be taken either way. Up to five of the lowest forms are listed, with those on the path. Other atoms than those named may lie well off their sites.", "forms": {"A": {"r2SCAN_energy_eV": 0.0, "is": "Be between the sites. Nearest to the guest are 4 O at 1.57 to 1.71 Å."}, "B": {"r2SCAN_energy_eV": 0.22, "is": "Be between the sites. Nearest to the guest are 4 O at 1.58 to 1.72 Å."}, "C": {"r2SCAN_energy_eV": 0.26, "is": "Be between the sites. Nearest to the guest are 4 O at 1.54 to 1.69 Å."}, "D": {"r2SCAN_energy_eV": 0.48, "is": "Be between the sites. Nearest to the guest are 3 O at 1.53 to 1.57 Å."}, "E": {"r2SCAN_energy_eV": 1.16, "is": "Be between the sites. Nearest to the guest are 4 O at 1.57 to 1.70 Å."}}, "hops": [{"hop": 1, "between": ["C", "A"], "largest_moves": "Be by 1.0 Å", "r2SCAN_energies_along_it_eV": [0.26, 0.33, 0.24, 0.11, 0.0]}, {"hop": 2, "between": ["C", "B"], "largest_moves": "Be by 1.4 Å", "r2SCAN_energies_along_it_eV": [0.26, 0.57, 0.55, 0.41, 0.22], "is_the_highest": true}, {"hop": 3, "between": ["A", "B"], "largest_moves": "Be by 0.9 Å", "r2SCAN_energies_along_it_eV": [0.0, 0.12, 0.21, 0.28, 0.22]}], "a_sequence_of_hops_that_repeats": [1, 2, 3], "at_the_highest_saddle": "Nearest to the guest are 3 O at 1.51 to 1.55 Å."}, "r2SCAN_as_relaxed_by_sites_in_the_supercell_eV": {"96": 0.58, "240": 0.57, "96, for the larger cell's form and saddle": 0.58}, "structures": {"about": "The cells are the host's r²SCAN ones. The atoms are those within 4.5 Å of the guest, in Å from it, as r²SCAN relaxed them. The saddle needn't lie beside the lowest form.", "space_group": "P2_1/c (14)", "conventional_cell_ang": [[5.154, 0.0, 0.0], [0.0, 5.226, 0.0], [-0.872, 0.0, 5.259]], "supercell_ang": [[-3.41, 10.451, -10.518], [3.41, 10.451, 10.518], [14.59, 0.0, 5.259]], "lowest_form": ["Be 0.00 0.00 0.00", "O -0.64 -1.34 0.50", "O -1.21 1.00 -0.28", "O 0.91 0.63 1.29", "O 1.23 0.43 -1.11", "Zr 0.44 2.39 -0.01", "Zr -2.63 -0.48 0.42", "Zr 2.70 -0.51 0.41", "Zr -0.02 -0.90 2.68", "O -1.79 0.14 2.32", "Zr 0.85 -0.96 -2.72", "O 1.52 -2.03 1.62", "O 2.03 -1.98 -1.02", "O -0.89 0.19 -2.94", "Zr 0.46 -3.14 -0.05", "O -0.31 -2.47 -1.98", "O -0.35 2.86 -1.91", "Zr -2.06 1.72 -2.25", "O -3.60 0.60 -1.21", "O -3.17 -1.94 -1.01", "O -0.80 3.73 0.71", "O 3.74 1.08 -0.33", "O 1.56 3.22 1.63", "O 2.01 3.29 -1.03", "O 3.33 0.18 2.31", "O 0.65 0.59 4.00", "Zr 2.23 1.74 3.06", "Zr 3.10 1.73 -2.24", "O -1.19 -2.45 3.25", "O -1.34 -4.09 -0.25", "O 1.93 0.67 -3.82", "O -4.10 0.68 1.39", "O -3.58 -2.01 1.61", "O -1.19 2.80 3.31"], "highest_saddle": ["Be 0.00 0.00 0.00", "O 0.94 -0.52 -1.06", "O 0.57 0.32 1.36", "O -1.54 -0.02 -0.18", "O 0.07 -2.28 0.50", "Zr -1.28 1.56 1.38", "Zr -0.75 -1.83 -1.53", "Zr 1.93 -1.37 0.85", "O 0.48 2.00 -2.06", "O 0.01 2.92 0.56", "Zr 2.27 0.98 -1.85", "O -1.37 -0.24 -2.82", "O -2.23 -0.14 2.46", "O 3.34 -0.13 -0.19", "O -2.33 2.44 -0.36", "Zr -2.93 0.97 -1.85", "O -2.25 -2.78 -0.43", "Zr -3.37 -1.23 0.84", "O 2.89 -0.22 2.44", "O 2.89 2.42 -0.41", "O -0.39 2.07 3.17", "Zr 1.37 0.96 3.44", "Zr -0.70 3.56 -1.37", "O 0.52 -3.21 -2.14", "O 1.47 0.26 -3.71", "O 2.88 -2.80 -0.40", "O 2.44 2.48 2.21", "O 0.18 -0.56 4.10", "Zr -1.10 -3.84 1.24", "O -4.00 -0.59 -1.08", "Zr -0.25 1.36 -4.02", "O -1.82 2.49 -3.02", "O 2.49 -2.76 2.24", "O -2.68 -2.70 2.22", "Zr 4.04 1.38 1.23", "Zr 1.78 3.99 0.81", "O -2.79 2.59 2.31", "Zr -1.55 -1.66 3.87", "O -0.36 -3.18 3.15"]}, "warnings_in_any_run_including_those_set_aside": {"cutoff_below_recommended": "The cutoff of 420 eV is below the recommended 500 eV.", "neb_end_point": "The first end point is at least 0.428 eV higher than another geometry on the same side of the energy maximum, so the barrier from this end point is underestimated.", "lost_moment": "An atom or the cell lost its initial magnetic moment."}, "run_times": ["a first look at one charge, with several r²SCAN relaxations side by side, in our DFT code (97 atoms): 209 s on 16 vCPUs (AMD EPYC).", "a stretch of the search, which is many r²SCAN relaxations and elastic bands, in our DFT code, 3 runs (97 to 241 atoms): 1,345 to 6,349 s each on 16 vCPUs (AMD EPYC).", "r²SCAN single point, in our DFT code, 2 runs (97 atoms): 25 to 42 s each on 16 vCPUs (AMD EPYC).", "r²SCAN single point, at the higher cutoff and on the finer mesh, in our DFT code, 2 runs (241 atoms): 71 to 72 s each on 16 vCPUs (AMD EPYC).", "relaxations in r²SCAN and then in HSE06, in our DFT code (97 atoms): 101 s on 16 vCPUs (AMD EPYC).", "elastic bands in r²SCAN and then in HSE06, with their ends' relaxations, in our DFT code (97 atoms): 285 s on 16 vCPUs (AMD EPYC).", "HSE06 single point, in our DFT code (97 atoms): 69 s on 16 vCPUs (AMD EPYC).", "r²SCAN single points that test a closed shell against spin-polarised states, in our DFT code, 3 runs (97 to 241 atoms): 64 to 153 s each on 16 vCPUs (AMD EPYC)."]}